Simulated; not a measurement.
{"formula": "BiSCl", "space_group": "Pnma", "property": "relaxed structure and ground state", "method": {"name": "LDA", "program": "dft", "in_general": "The crystal is relaxed with density functional theory in a plane-wave PAW code, using LDA, the local density approximation, with spin. DFT starts from a learned potential's guess (PET-MAD or PET-OMat) where that lies near the starting structure, and from the starting structure too where the guess goes far. A few collinear magnetic orders are tried wherever a moment survives, and the relaxation keeps the starting symmetry unless such an order lowers it. All this is at 0 K, for perfectly ordered crystals, without zero-point energy, spin–orbit coupling, a Hubbard U or long-range dispersion forces.", "caveats": ["Spin–orbit coupling, which is left out, may narrow or close this gap. In our tests on 266 insulators with bismuth, pooled over methods from PBE and r²SCAN to hybrids and G₀W₀, it took 0.45 eV off the gap in the median, and up to 1.7.", "Its PAW files were made for PBE, and in tests two programs' LDA formation energies typically differed by 0.01 eV per atom, and by 0.02 in oxides."]}, "structure": {"cell": {"a": 7.572, "b": 3.93, "c": 9.702}, "sites": [["Bi", "4c", 0.1475, 0.25, 0.1347], ["S", "4c", 0.3182, 0.25, 0.4478], ["Cl", "4c", 0.0198, 0.25, 0.6901]], "relaxed_in": "LDA", "starting_structure": "a measured one from the Crystallography Open Database", "before_relaxation": {"space_group": "Pnma", "cell": {"a": 7.751, "b": 3.995, "c": 9.992}, "sites": [["Bi", "4c", 0.1397, 0.25, 0.1323], ["S", "4c", 0.3214, 0.25, 0.4514], ["Cl", "4c", 0.0194, 0.25, 0.6927]]}}, "values": {"volume_Å3_per_atom": 24.06, "density_g_per_cm3": 6.36, "formation_energy_eV_per_atom": -0.774, "band_gap_eV": 1.58, "least_direct_gap_eV": 1.71, "magnetic_order": "none"}, "measured": ["Measured at an unlisted temperature: a = 7.751 Å, b = 3.995 Å and c = 9.992 Å (Voutsas and Rentzeperis, Zeitschrift für Kristallographie 152, 109, 1980; COD 8103601). The relaxed volume is 6.7% smaller. In the measured cell, the relaxed fractional coordinates put every atom within 0.07 Å of its measured place."], "notes_on_the_results": {"notes": ["Relaxed BiSCl: space group Pnma, 12 atoms in the primitive cell, 24.06 Å³ per atom, 6.36 g/cm³", "Neighbours: Bi has 4 S (1 at 2.62, 2 at 2.69 and 1 at 3.30 Å) and 4 Cl (2 at 2.89 and 2 at 3.24 Å). S has 4 Bi (1 at 2.62, 2 at 2.69 and 1 at 3.30 Å). Cl has 4 Bi (2 at 2.89 and 2 at 3.24 Å, the nearest two 86° apart). The shortest Bi–Bi distance is 3.93 Å.", "Formation energy: −0.774 eV per atom, from rhombohedral Bi (space group R-3m), orthorhombic S₈ (space group Fddd) and Cl₂ molecules.", "Magnetism: no moments survive from a start with parallel spins.", "Band gap (LDA): 1.58 eV, indirect, from a point near k = (0, 0.19, 0) to Γ. The least direct gap is 1.71 eV, at Γ. Spin–orbit coupling, which is left out, may narrow or close this gap. In our tests on 266 insulators with bismuth, pooled over methods from PBE and r²SCAN to hybrids and G₀W₀, it took 0.45 eV off the gap in the median, and up to 1.7. Here k is in the reciprocal axes of the conventional cell."]}, "run_times": {"this_calculation": ["LDA single point (12 atoms, 36 k-points, spin-polarised): 6 s on 4 vCPUs (AMD EPYC).", "LDA relaxation (12 atoms, 36 k-points, 10 steps): 11 s on 4 vCPUs (AMD EPYC).", "LDA relaxation (12 atoms, 144 k-points, 2 steps): 4 s on 16 vCPUs (AMD EPYC).", "LDA single point with band energies, 3 runs (12 atoms, 36 k-points): from 5 s (bands at 10 k-points) to 10 s (bands at 68 k-points) on 4 vCPUs (AMD EPYC), summing to 23 s.", "Together these used 3.7 vCPU-minutes."]}}